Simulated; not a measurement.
{"formula": "Pr3Ga3Ge2O10S3", "space_group": "P-62c", "property": "relaxed structure and ground state", "method": {"name": "RPBE", "program": "our DFT code", "in_general": "The crystal is relaxed with density functional theory in our DFT code, a plane-wave PAW code, using RPBE, a GGA functional, with spin. DFT starts from a learned potential's guess (PET-MAD or PET-OMat) where that lies near the starting structure, and from the starting structure too where the guess goes far. A few collinear magnetic orders are tried wherever a moment survives, and the relaxation keeps the starting symmetry unless such an order lowers it. All this is at 0 K, for perfectly ordered crystals, without zero-point energy, spin–orbit coupling, a Hubbard U or long-range dispersion forces.", "caveats": ["Holding 4f in the core can leave false steps in formation energy against La and Lu, which keep it in the valence. We haven't measured them in RPBE. A frozen 4f shell overstates the lanthanides' contraction. In our r²SCAN tests against measured cells, insulators' volumes were typically 2% too large with Pr or Nd and 1 to 2% too small with Dy to Tm, against 0.5% too large with Y, La or Lu.", "Pr's filled 4f level can really lie above the anions' bands, and narrow the gap greatly. Pr₂O₃'s measured optical gap is 3.9 eV (quoted by Boust et al., arXiv:2110.00400), while in our test HSE06 gave 5.3 with that shell frozen.", "The starting structure is from Yan et al., Dalton Transactions, 2025, doi:10.1039/d5dt01100k, with one misprinted coordinate corrected.", "Our PAW files hold the 4f electrons of Pr in the core, as those of a trivalent ion, so its 4f moments and levels are left out unless a method treats that shell by name."]}, "notes": ["Pr is calculated as trivalent, with its 4f electrons held in the core, so their moment and levels are left out. Its PAW file is pslibrary's, regenerated by Quantum ESPRESSO 7.5's atomic code with an added f projector that was set by agreement with VASP."], "values": {"volume_Å3_per_atom": 16.62, "density_g_per_cm3": 4.92, "formation_energy_eV_per_atom": -1.964, "band_gap_eV": 3.03, "magnetic_order_without_4f_moments": "none"}, "structure": {"cell": {"a": 10.342, "c": 7.536}, "sites": [["Pr", "6h", 0.0294, 0.389, 0.25], ["Ga", "6g", 0.8127, 0, 0], ["Ge", "4f", "1/3", "2/3", 0.008], ["O", "2c", "1/3", "2/3", 0.25], ["O", "6g", 0.1785, 0, 0], ["O", "12i", 0.1586, 0.507, 0.5355], ["S", "6h", 0.0248, 0.6997, 0.25]], "relaxed_in": "RPBE", "starting_structure": "a measured one, from a paper's table", "before_relaxation": {"space_group": "P-62c", "cell": {"a": 10.092, "c": 7.425}, "sites": [["Pr", "6h", 0.0239, 0.3814, 0.25], ["Ga", "6g", 0.8094, 0, 0], ["Ge", "4f", "1/3", "2/3", 0.0114], ["O", "2c", "1/3", "2/3", 0.25], ["O", "6g", 0.1764, 0, 0], ["O", "12i", 0.16, 0.5033, 0.5342], ["S", "6h", 0.0163, 0.6903, 0.25]]}}, "notes_on_the_results": {"notes": ["Relaxed Pr₃Ga₃Ge₂O₁₀S₃: space group P-62c, 42 atoms in the primitive cell, 16.62 Å³ per atom, 4.92 g/cm³", "Neighbours: Pr has 7 O at 2.40 to 3.02 Å and 2 S at 3.18 and 3.24 Å. Ga has 2 O at 1.89 Å (115° apart) and 2 S at 2.30 Å [GaO₂S₂ tetrahedron, angles 103 to 115°]. Ge has 4 O (3 at 1.76 and 1 at 1.82 Å) [GeO₄, with angles of 101 and 117°]. O1 has 2 Ge at 1.82 Å (180° apart) and 3 Pr at 3.02 Å. O2 has 2 Ga at 1.89 Å (125° apart) and 2 Pr at 2.78 Å. O3 has 1 Ge at 1.76 Å and 2 Pr at 2.40 and 2.50 Å. S has 2 Ga at 2.30 Å (110° apart) and 2 Pr at 3.18 and 3.24 Å. The shortest Ga–Ga distance is 3.36 Å, Pr–Ge 3.53 Å, Ge–Ge 3.65 Å, Pr–Ga 3.74 Å and Pr–Pr 3.80 Å.", "Formation energy: −1.964 eV per atom, from double hcp Pr (space group P6_3/mmc), α-Ga (space group Cmce), Ge (space group Fd-3m), O₂ molecules and orthorhombic S₈ (space group Fddd).", "Holding 4f in the core can leave false steps in formation energy against La and Lu, which keep it in the valence. We haven't measured them in RPBE. A frozen 4f shell overstates the lanthanides' contraction. In our r²SCAN tests against measured cells, insulators' volumes were typically 2% too large with Pr or Nd and 1 to 2% too small with Dy to Tm, against 0.5% too large with Y, La or Lu. Pr's filled 4f level can really lie above the anions' bands, and narrow the gap greatly. Pr₂O₃'s measured optical gap is 3.9 eV (quoted by Boust et al., arXiv:2110.00400), while in our test HSE06 gave 5.3 with that shell frozen.", "Magnetism: no moments survive from a start with parallel spins. Pr's 4f moment is left out, since its 4f electrons are held in the core.", "Band gap (RPBE): 3.03 eV. Whether it is direct is left open, since the calculated cell is nearly 2 copies of a smaller one, whose bands it folds together."]}, "run_times": {"this_calculation": ["The learned potential PET-OMat, first guess at the structure, which DFT may not use (42 atoms): 14 s on 4 vCPUs (AMD EPYC).", "Our DFT code, RPBE single point, 2 runs (42 atoms): 78 s (80 k-points) and 1.7 min (3×3×3 k-mesh, spin-polarised) on 4 vCPUs (AMD EPYC).", "Our DFT code, RPBE relaxation (42 atoms, 3×3×3 k-mesh, 8 steps): 97 s on 16 vCPUs (AMD EPYC).", "Our DFT code, RPBE single point with band energies, 2 runs (42 atoms, 3×3×3 k-mesh): 30 s (bands at 12 k-points) and 35 s (bands at 24 k-points) on 16 vCPUs (AMD EPYC).", "Together these used 56 vCPU-minutes."]}}